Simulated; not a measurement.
{"formula": "EuSe", "space_group": "Fm-3m", "property": "the elastic constants, and the bulk, shear and Young's moduli", "method": {"name": "small strains, starting from the crystal as relaxed in RPBE", "program": "our DFT code", "run_in": "RPBE", "as_run": ["Our DFT code strained the relaxed crystal, in RPBE."], "in_general": "The cell is strained slightly along each independent direction, its atoms are relaxed, and the elastic constants are read from the stresses, in the ground state's own method and magnetic order. The moduli are Hill's means for a dense polycrystal at 0 K. They say how a perfect crystal gives at first, and nothing of when it yields or breaks. Our DFT code, VASP or ABINIT gives the forces and stresses, and our own scripts fit the constants to them. Outside our DFT code they also relax the atoms, and they correct VASP's stress for its cutoff.", "caveats": ["The ground state's runs didn't search the filling of the open d or f shell, so a state of lower energy, perhaps with a gap, may have been missed."]}, "notes": ["Our DFT code strained the relaxed crystal, in RPBE."], "values": {"bulk_modulus_in_GPa": 37, "shear_modulus_in_GPa": 29, "Young's_modulus_in_GPa": 68}, "structure": {"cell": {"a": 6.215}, "sites": [["Eu", "4a", 0, 0, 0], ["Se", "4b", 0.5, 0.5, 0.5]], "relaxed_in": "RPBE", "starting_structure": "a measured one from the Crystallography Open Database"}, "notes_on_the_results": {"notes": ["Elastic constants in GPa (atoms relaxed under strains of about 2%): C₁₁ = 93.9, C₁₂ = 9.0, C₄₄ = 21.8.", "A polycrystal, by Hill's mean: bulk modulus 37.3 GPa, shear modulus 28.6 GPa, Young's modulus 68.2 GPa, Poisson's ratio 0.20."]}, "run_times": {"this_calculation": ["Our DFT code, RPBE relaxation in a fixed cell for the elastic constants, 2 runs (2 atoms, 19×19×19 k-mesh, spin-polarised, 1 step): 21 to 28 s each on 16 vCPUs.", "Our DFT code, RPBE relaxation in a fixed cell for the elastic constants (2 atoms, 19×19×19 k-mesh, spin-polarised, 1 step): 13 s on 4 vCPUs (AMD EPYC).", "Together these used 14 vCPU-minutes."]}}